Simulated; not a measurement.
{"formula": "CsV3O8", "space_group": "P2_1/m", "property": "lattice thermal conductivity", "of": {"temperature_K": 600}, "method": {"name": "the phonons' Boltzmann equation with three-phonon, four-phonon and isotope scattering, and wave-like tunnelling between branches, on forces from r²SCAN", "program": "The DFT code, phono3py 4.13 and FourPhonon 1.3, with our own scripts for the force constants", "known_error": "In our test of r²SCAN near 300 K on 7 crystals with such strongly damped phonons, it was typically a factor of 1.4 from the measured value, and mostly too low."}, "notes": ["The crystal is taken as perfectly ordered, and any mixing of its elements on one kind of site, as in a solid solution, would usually lower the conductivity, and greatly if their masses differ widely.", "The conductivity is a mean over directions, for the perfect lattice as it is at 0 K, whether or not that survives to this temperature.", "The force constants were fitted to the forces in 70 randomly displaced supercells, with Born charges found by perturbation theory with r²SCAN.", "The strongest bonds set the cubic forces' share, which says little of a loosely held atom.", "The carriers' medians are weighted by the heat that each mode carries, and that of the free path needn't be the product of the other two. These medians follow whichever modes still carry the heat, so more scattering can raise them.", "The carriers' speed along a direction is only its part that way, and the figures that name no direction are of the mean.", "Branches are counted from the lowest at each wavevector.", "The phonons' mesh has 225 wavevectors, and a listed mode's share of the heat is that of all its equivalent wavevectors together. The modes nearest Γ also stand for the longer waves that the mesh misses, so their shares, and those of the lowest frequencies, depend on the mesh. The four-phonon rates are sampled at random, so the lifetime and share of a mode that is scattered mostly that way can be far off.", "Tunnelling between branches is in the conductivity, and is left out of the shares of the heat and of the medians.", "An element's sites are numbered in the order in which the structure lists them.", "Wavevectors q are in the reciprocal axes of the conventional cell.", "The remaining notes are on the crystal's structure and ground state.", "In our tests on thirteen oxides of pentavalent V, the gap in r²SCAN was from 13% narrower than the measured one to 30% wider, and more often wider."], "caution": "Some of these results are doubtful; see the notes after them.", "structure": {"cell": {"a": 5.033, "b": 8.519, "c": 8.298, "beta": 96.35}, "sites": [["Cs", "2e", 0.0645, 0.25, 0.4463], ["V", "2e", 0.0816, 0.25, 0.9371], ["V", "4f", 0.4331, 0.5566, 0.1719], ["O", "2e", 0.4288, 0.25, 0.7631], ["O", "2e", 0.8938, 0.25, 0.0784], ["O", "4f", 0.1079, 0.6024, 0.2084], ["O", "4f", 0.3223, 0.0892, 0.9967], ["O", "4f", 0.4454, 0.5562, 0.685]], "relaxed_in": "r²SCAN", "starting_structure": "a calculated one from the Materials Project"}, "values": {"conductivity_W_per_m_K": 1.1, "conductivity_by_axis_W_per_m_K": {"a": 1.4, "b": 1.4, "c": 0.61}, "isotopically_pure_conductivity_W_per_m_K": 1.1, "conductivity_in_100_nm_grains_W_per_m_K": 1.1, "conductivity_by_axis_within_one_100_nm_grain_W_per_m_K": {"a": 1.4, "b": 1.4, "c": 0.54}, "frequency_below_which_heat_is_carried_in_100_nm_grains_cm-1": {"50%": 57, "90%": 571}, "percent_of_heat_by_the_lowest_three_branches_in_100_nm_grains": 44, "lattice_thermal_diffusivity_mm2_per_s": 0.45, "isochoric_heat_capacity_MJ_per_m3_K": 2.54, "heat_carriers": {"median_free_path_nm": 2.8, "median_speed_km_per_s": 1.9, "median_lifetime_ps": 2.3, "percent_of_heat_capacity_that_carries_half_the_heat": 2.1}, "heat_carriers_along_the_best_direction": {"median_speed_km_per_s": 1.5, "median_lifetime_ps": 2.3, "percent_of_heat_capacity_that_carries_half_the_heat": 1.4}, "heat_carriers_along_the_worst_direction": {"median_speed_km_per_s": 1.4, "median_lifetime_ps": 5.0, "percent_of_heat_capacity_that_carries_half_the_heat": 0.14}, "frequency_below_which_heat_is_carried_cm-1": {"50%": 51, "90%": 558}, "percent_of_heat_by_frequency_cm-1": {"0 to 100": 65, "100 to 200": 10, "200 to 300": 6, "300 to 400": 6, "400 to 500": 2, "500 to 600": 4, "600 to 700": 3, "over 700": 4}, "percent_of_heat_by_branch": {"1": 15, "2": 17, "3": 16, "4": 2, "5": 3, "6": 3, "7 to 72": 44}, "modes_that_carry_the_most_heat": [{"branch": 3, "at": "q = (0, 0, 1/5)", "equivalent_wavevectors": 2, "frequency_cm-1": 30, "speed_km_per_s": 3.7, "lifetime_ps": 14, "percent_of_heat": 6.1}, {"branch": 3, "at": "q = (1/9, 0, 0)", "equivalent_wavevectors": 2, "frequency_cm-1": 33, "speed_km_per_s": 3.8, "lifetime_ps": 6.0, "percent_of_heat": 2.3}, {"branch": 2, "at": "q = (1/9, 1/5, 0)", "equivalent_wavevectors": 4, "frequency_cm-1": 25, "speed_km_per_s": 2.0, "lifetime_ps": 10, "percent_of_heat": 2.1}, {"branch": 1, "at": "q = (0, 1/5, 1/5)", "equivalent_wavevectors": 4, "frequency_cm-1": 26, "speed_km_per_s": 2.1, "lifetime_ps": 7.3, "percent_of_heat": 1.7}, {"branch": 2, "at": "q = (0, 1/5, 1/5)", "equivalent_wavevectors": 4, "frequency_cm-1": 29, "speed_km_per_s": 2.6, "lifetime_ps": 5.0, "percent_of_heat": 1.7}, {"branch": 1, "at": "q = (1/9, 0, 0)", "equivalent_wavevectors": 2, "frequency_cm-1": 14, "speed_km_per_s": 2.4, "lifetime_ps": 10, "percent_of_heat": 1.6}, {"branch": 2, "at": "q = (0, 1/5, 2/5)", "equivalent_wavevectors": 4, "frequency_cm-1": 36, "speed_km_per_s": 2.9, "lifetime_ps": 4.6, "percent_of_heat": 1.6}, {"branch": 3, "at": "q = (1/9, 0, −1/5)", "equivalent_wavevectors": 2, "frequency_cm-1": 34, "speed_km_per_s": 3.4, "lifetime_ps": 4.7, "percent_of_heat": 1.4}], "heat_capacity_weighted_anharmonic_linewidth_percent_of_frequency": 5.9, "cubic_forces_at_classical_thermal_displacements_percent_of_harmonic": 21, "four_phonon_percent_of_heat_carrying_phonons_scattering": 15, "tunnelling_percent_of_conductivity": 43}, "ground_state": {"method": "r²SCAN", "program": "dft", "energy_above_hull_meV_per_atom": 0, "magnetic_order": "none"}, "notes_on_the_results": {"notes": ["The conductivity would be 14% higher without four-phonon scattering, and 1% lower in the relaxation-time approximation.", "Our own correction for the longest sound waves, which phono3py's mesh samples poorly, gives 7% of the conductivity.", "The grains' walls are taken to scatter every phonon. The conductivity in grains includes 0.49 W/(m K) of tunnelling, which was calculated again with the walls' scattering added to the modes' widths. The values by axis within one grain include tunnelling.", "Tunnelling isn't calculated again for the mean values without four-phonon scattering and with one isotope of each element, but is held at 0.49 W/(m K).", "By the fitted force constants, the lowest optical mode at Γ is 41 cm⁻¹, moving the atoms mostly along b, with 67% of its kinetic energy on Cs, 17% on O and 17% on V (11% on V2); and the lowest mode of the waves that double the cell, at q = (0, 0, 1/2), is 17 cm⁻¹, moving the atoms mostly along b, with 48% of its kinetic energy on V (32% on V2 and 16% on V1), 39% on O (10% on O5) and 13% on Cs. Under 40 cm⁻¹ the fit can be off by tens of cm⁻¹, and can hide a weak instability. A mode can be low because its atoms are heavy, so these shares needn't show which atom is held most loosely.", "At 600 K its phonons are strongly damped. Heat then also shifts their frequencies, which is left out, and can change the value by a third or more.", "In its harmonic spectrum, by frozen waves, a mode at Γ or on the zone's boundary is too soft, beside the calculation's noise, to be sure of its frequency or that it's real.", "The remaining notes are on the crystal's structure and ground state.", "Learned potentials relaxed some other structures of this formula and put them higher, and DFT didn't calculate them, so one may still be lower."]}, "run_times": {"this_property": ["Drawing of randomly displaced supercells: 3 s on 4 vCPUs (AMD EPYC).", "r²SCAN single point, 64 runs: from 7 s (72 atoms, 2×2×2 k-mesh) to 27 s (120 atoms, 4 k-points) on 16 vCPUs (AMD EPYC), summing to 16 min.", "r²SCAN single point, 10 runs: from 24 s (72 atoms, 3 k-points) to 28 s (120 atoms, 1 k-point) on 4 vCPUs (AMD EPYC), summing to 4.4 min.", "r²SCAN DFPT permittivity and Born charges with their ground state (24 atoms, 54 k-points, further k-points of its own for the field's response): 79 s on 4 vCPUs (Intel Xeon Platinum 8124M).", "phono3py and FourPhonon, phonon Boltzmann transport with three-phonon scattering and randomly sampled four-phonon processes, after a fit of force constants to given forces (24 atoms, 225 three-phonon q-points): 7.0 min on 16 vCPUs (Intel Xeon).", "Together these used 6.5 vCPU-hours."]}}